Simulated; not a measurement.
{"formula": "BaPtSn", "space_group": "P2_13", "property": "phonon-limited electrical resistivity", "method": {"name": "Harmonic phonons and their coupling to the electrons by linear response in r²SCAN, without spin–orbit coupling, and then the Boltzmann equation, whose result our own script scales to the converged plasma energy", "program": "dft", "known_error": "In our tests it gave 0.35 to 1.6 times the measured resistivities of 37 compounds, and typically 0.85 times."}, "notes": ["The mesh of phonons stands for a supercell 12 Å wide. The electrons' smearing of 0.4 eV, with which the phonons were calculated, can hide a weak charge-density wave. For the sums over the Fermi surface, the phonons and their coupling were interpolated onto a much denser mesh.", "The wire is a square one along an edge of the cubic cell, whose walls scatter every electron diffusely. Wires in other directions may differ: in our two tests on cubic metals, they gave up to 7% more in NiAl, and about twice as much in ReO₃.", "Spin–orbit coupling is left out, which may matter with Pt.", "In our tests on 20 superconductors, λ in r²SCAN was typically 1.5 times the value inferred from experiment."], "caution": "Some of these results are doubtful; see the notes after them.", "values": {"resistivity_300K_microohm_cm": 40, "resistivity_rise_300K_percent_per_K": 0.34, "resistivity_77K_microohm_cm": 8.6, "resistivity_of_8nm_wire_along_best_of_three_axes_300K_microohm_cm": 94, "current_weighted_mean_free_path_300K_nm": 14, "drude_lifetime_300K_fs": 25, "electronic_thermal_conductivity_by_wiedemann_franz_300K_W_per_m_K": 18, "plasma_energy_eV": 2.2, "root_mean_square_fermi_speed_1e6_m_per_s": 0.54, "states_of_both_spins_at_fermi_level_per_eV_per_atom": 0.2, "electron_phonon_coupling_lambda": 0.18, "transport_electron_phonon_coupling": 0.17, "phonon_energy_below_which_half_of_the_transport_coupling_lies_meV": 8.6, "phonon_energy_below_which_half_of_the_resistivity_at_77K_lies_meV": 8.0}, "structure": {"cell": {"a": 7.15}, "sites": [["Ba", "4a", 0.3458, 0.3458, 0.3458], ["Pt", "4a", 0.081, 0.081, 0.081], ["Sn", "4a", 0.6606, 0.6606, 0.6606]], "relaxed_in": "r²SCAN", "starting_structure": "a calculated one, made by putting other elements into a structure from the Materials Project or the Crystallography Open Database and relaxing it with the learned potential PET-OMat"}, "ground_state": {"method": "r²SCAN", "program": "dft", "energy_above_hull_meV_per_atom": 0, "magnetic_order": "none"}, "notes_on_the_results": {"notes": ["In μΩ cm, the resistivity is 1207 times the transport coupling, λ_tr, over the square of the plasma energy in eV, times 0.99 for how fully 300 K excites the phonons, and times 1.00 for the rest: the current favours the states that scatter least, and the bands change within kT of the Fermi level. The rise with temperature and the value at 77 K are by Ziman's formula, which at 77 K lay 10 to 80% above the full Boltzmann equation in our tests.", "The mean free path isn't scaled to the converged plasma energy, and its convergence with the mesh for the Fermi surface wasn't checked. With an eighth of the points on the mesh for the Fermi surface, the resistivity comes out within 1%, and the wire's differs by under 1%. The full mesh's density of states is within 3% of the converged one. The phonons' own mesh wasn't refined. At q = (0.5, 0, 0) and q = (0.5, 0.5, 0.5) in the reciprocal axes of the cell that is given, where a distortion would double the primitive cell, the phonons are merely interpolated, so an instability there could be missed."]}, "run_times": {"this_property": ["r²SCAN single point, 2 runs (12 atoms): 14 s (32 k-points) and 46 s (250 k-points) on 4 vCPUs (Intel Xeon).", "r²SCAN relaxation (12 atoms, 108 k-points, 2 steps): 10 s on 16 vCPUs (Intel Xeon).", "r²SCAN DFPT electron–phonon coupling with its ground state, Boltzmann resistivity and Eliashberg equations (12 atoms, 108 k-points, 4-point q-mesh, 2,048-point fine k- and q-mesh): 21 min on 60 vCPUs (AMD EPYC).", "Together these used 21 vCPU-hours."]}}